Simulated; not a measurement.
{"formula": "Ca2Ir2P", "space_group": "C2/c", "property": "Mössbauer parameters", "of": {"nucleus": "193Ir"}, "method": {"name": "r²SCAN", "program": "dft", "known_error": "These runs use's own PAW data, which differ from the ground state's."}, "notes": ["Spin–orbit coupling is left out, which can move the gradients at and beside Ir. In our tests it moved some heavy elements' by next to nothing, and Bi's in Bi₂Se₃ by over half.", "Where the asymmetry is near 1, the signs and Vzz's axis say little."], "structure": {"cell": {"a": 9.459, "b": 5.771, "c": 7.355, "beta": 99.69}, "sites": [["Ca", "8f", 0.1505, 0.125, 0.1473], ["Ir", "8f", 0.1236, 0.3621, 0.5065], ["P", "4e", 0, 0.5688, 0.25]], "relaxed_in": "r²SCAN", "starting_structure": "a calculated one from the Alexandria database"}, "values": {"sites": {"Ir": {"isomer_shift_mm_per_s": 0.95, "quadrupole_splitting_mm_per_s": -6.55, "Vzz_1e21_V_per_m2": -37.8, "asymmetry": 0.89, "Vzz_axis": "at 55° to its shortest bond (to P)"}}}, "ground_state": {"method": "r²SCAN", "program": "dft", "energy_above_hull_meV_per_atom": 64, "magnetic_order": "none"}, "notes_on_the_results": {"notes": ["The parameters are for atoms at rest. Velocities are for the γ ray of 73 keV. The splitting has the sign of eQVzz, for the ground level's tabulated quadrupole moment Q of +751 mb (Stone, IAEA, INDC(NDS)-0833, 2021).", "By Löwdin's projections in the DFT code, Ir's d orbitals hold 8.20 electrons, and dxy + dx²−y² − (dxz + dyz)/2 − dz² is +0.17, with z along the axis of Vzz. These counts move charge from anions to cations, so they compare only between sites with like neighbours, and to about 0.03 electron. A positive imbalance makes Vzz more positive, but uneven p orbitals, which aren't counted, often outweigh it.", "The isomer shift is against Ir metal, from the density at the nucleus by a straight line that is fitted to the measured shifts of 7 sites. So few sites make the known error itself unsure, and five of them are complex ions, which we calculated in salts of our own choice."]}, "run_times": {"this_property": ["r²SCAN single point with electric field gradients (10 atoms, 2,250 k-points): 62 s on 16 vCPUs (Intel Xeon).", "r²SCAN single point with electric field gradients on a coarser k-mesh as a check (10 atoms, 1,008 k-points): 3.0 min on 4 vCPUs (Intel Xeon).", "r²SCAN single point (10 atoms, 480 k-points): 16 s on 16 vCPUs (AMD EPYC).", "Together these used 33 vCPU-minutes."]}}